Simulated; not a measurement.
{"formula": "Y3CoSn3", "space_group": "C2/m", "property": "Bader charges", "method": {"name": "r²SCAN, with Bader's analysis of the density", "program": "our DFT code", "known_error": "In our tests on over 100 crystals, our DFT code's and VASP's mean charges of an element differed by 0.01 e in the median, and by about 0.3 e at most, in perchlorates, where our DFT code's match a calculation with all the electrons."}, "notes": ["Sites are numbered by element in the order of the structure's list, and are given only where an element's atoms differ by 0.05 e or more.", "A Bader charge is not an oxidation state: in a salt it's usually smaller, and in an alloy it also counts how the atoms share the space.", "Our own script averages the atoms' charges, and gives any maximum of the density on a bond between two like atoms of a non-metal or metalloid to those atoms.", "Electrons between the atoms, as in an electride, count as an atom's unless the density has a maximum there.", "The values leave out spin–orbit coupling.", "The remaining notes are on the crystal's structure and ground state.", "r²SCAN puts the magnetic metals Cr, Fe and Co too low in energy beside many of their compounds, so one that has been made can seem unstable, most of all where that element is among its competing phases.", "r²SCAN can give a metal moments that are too large, or that the real one lacks, and can choose the wrong order."], "values": {"mean_charges_e": {"Y": 1.56, "Co": -0.69, "Sn": -1.33}, "charges_of_unlike_sites_e": {"Y1": 1.59, "Y2": 1.53, "Y3": 1.56, "Sn1": -0.93, "Sn2": -1.52, "Sn3": -1.54}, "mean_basin_volumes_Å3": {"Y": 17.6, "Co": 19.9, "Sn": 33.5}}, "structure": {"cell": {"a": 11.196, "b": 4.376, "c": 14.941, "beta": 108.82}, "sites": [["Y", "4i", 0.0248, 0, 0.3818], ["Y", "4i", 0.0992, 0, 0.9207], ["Y", "4i", 0.2396, 0, 0.2373], ["Co", "4i", 0.2658, 0, 0.6157], ["Sn", "4i", 0.3497, 0, 0.4597], ["Sn", "4i", 0.3726, 0, 0.923], ["Sn", "4i", 0.4761, 0, 0.7648]], "relaxed_in": "r²SCAN", "starting_structure": "a calculated one from the Alexandria database"}, "ground_state": {"method": "r²SCAN", "program": "our DFT code", "energy_above_hull_meV_per_atom": 56, "magnetic_order": "antiferromagnetic"}, "run_times": {"this_property": ["Our DFT code, r²SCAN single point with Bader charges (28 atoms, 144 k-points, spin-polarised): 3.5 min on 16 vCPUs (AMD EPYC)."]}}